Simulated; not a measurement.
{"fragment": "Hf(N(CH3)2)2(NH)", "formula": "HfC4H13N3", "face": "HfN(100)", "about": "Part of a network of reactions for the thermal atomic layer deposition of HfN on itself. The slab was cut from the crystal at rev-vdW-DF2's lattice (a = 4.529 Å), and is 6.9 Å thick, with its lowest 50% of atoms held and Hf and N outermost. In rev-vdW-DF2 it had the lowest surface energy of 6 endings with the film's own formula, of 6 low-index faces that aren't polar, each in its smallest cell. In rev-vdW-DF2's tests of this slab with Cl, CO and an adatom, a finer k-mesh than the energies' moved an energy of adsorption by up to 0.02 eV (1.1%), a wider cell (where the site was the same) by 0.01 eV (0.6%), and more held layers by 0.07 eV (3.0%), where the percentages are of those energies' mean size. Its low work function can bring the program's warning of density in the vacuum, but 7.5 Å more vacuum moved the energies of NH₃, NH₂ and Br by at most 0.001 eV (0.1% of their binding). Vibrations are taken on a rigid slab, so by the reduced mass the stretch of a bond to one of its N, other than H's, can be a quarter or more too low.", "method": "Plane-wave PAW DFT. rev-vdW-DF2 made the structures and vibrations, from starts that learned potentials proposed, and r²SCAN+rVV10, optB88-vdW and RPBE are single points on those structures. optB88-vdW is close kin to rev-vdW-DF2, so their agreement shows little, and RPBE has no dispersion, so it binds large fragments too weakly. A star marks what is adsorbed. Each fragment is alone in its cell on a clean face, where a film that grows is crowded and rough. Energies are electronic, with no zero-point energy unless they say so. The slab is Hf40N40, with its lowest 40 atoms held, in a cell of 1.03 nm² by 25 Å, with a dipole correction. Its k-mesh is 2×2 shifted for structures and 3×3 for energies, which are extrapolated from a Gaussian smearing of 0.2 eV. Each energy had a search for lower electronic states. rev-vdW-DF2's also tested for a magnet, and the other methods have spin only where it found one. Free molecules and solids were relaxed in rev-vdW-DF2 too, in cells and meshes of their own, and each method has one cutoff for them and the slab. Atoms count as bonded within 1.22 times the sum of their covalent radii plus 0.1 Å, and hollows of different stacking aren't told apart. Wavenumbers are with the slab held still, so by the reduced mass the stretch of a bond to one of its atoms is too low, by up to about half where that atom is much the lighter.", "search": "The learned potential PET-MAD relaxed 112 starts, which were made by docking it at random sites. It then tried 96 changes to the lowest. Another learned potential relaxed 144 more starts. DFT relaxed 5 of the proposed structures.", "known_errors": ["Against 9 binding energies of H, O and small molecules on Ru, Rh and Ir, derived from measurements, the mean absolute error was 0.33 eV (29% of the mean size) in rev-vdW-DF2, 0.49 (43%) in r²SCAN+rVV10, 0.33 (29%) in optB88-vdW and 0.29 (25%) in RPBE. In rev-vdW-DF2, all of them were too strong. RPBE's error is mostly that of NH₃ and two alkanes, which it binds too weakly or not at all. In rev-vdW-DF2, 7 differences between them of over 0.2 eV (0.61 on average) were 25% off, and 100% had the right sign. So rev-vdW-DF2 missed our pass mark (0.2 eV and 25%, with differences under 50% off and 85% right in sign). Trends between faces are barely tested. No measured case had a halogen, a precursor or a large ligand, or was on Mo or a compound.", "In all 26 whole reactions that were checked against tabulated enthalpies (of metal halides, carbonyls and RuO₄), all four methods put the way from the gaseous precursor to the film too far uphill, by a mean 1.6 to 1.9 eV a molecule (47% to 57% of the mean size). Their spread doesn't show this error, and how it's shared among the steps is unknown.", "A random 75 early fragments were searched again, about three times as hard and from another seed. In rev-vdW-DF2 that found a state over 0.1 eV lower (3% of a mean formation energy) in 6 of them, by at most 0.8 eV. The larger ones among them had had about 50 to 65 starts on PET-MAD, where later ones have 112."], "formation_energy_eV": {"reaction": "Hf(solid) + 4 CH4(g) + 3 NH3(g) → Hf(N(CH3)2)2(NH)* + 6 H2(g)", "rev-vdW-DF2": -0.36, "r²SCAN+rVV10": -0.54, "optB88-vdW": -0.86, "RPBE": 2.58, "range": "3.44 eV, 317% of their mean size (0.50 eV without RPBE)", "signs": "differ, but only by RPBE's"}, "in_rev-vdW-DF2": {"bonded": "Hf to 4 Hf and 1 N; N to 1 Hf (×3)", "bonds_to_the_slab_Å": {"Hf1–N(s)": [2.08], "Hf1–Hf(s)": [3.08, 3.17, 3.18, 3.27], "N6–Hf(s)": [2.39], "N15–Hf(s)": [2.39], "N20–Hf(s)": [2.13]}, "own_bonds_Å": {"Hf1–N6": 2.25, "C2–N6": 1.47, "N6–C7": 1.47, "Hf1–N15": 2.25, "C11–N15": 1.47, "N15–C16": 1.48, "Hf1–N20": 1.98}, "bader_charge_e": -0.69, "bader_charges_e": {"Hf1": 1.88, "C2": 0.3, "N6": -1.22, "C7": 0.3, "C11": 0.3, "N15": -1.22, "C16": 0.29, "N20": -1.43}, "work_function_eV": {"clean": 2.87, "with_it": 2.68}, "d_band_centre_of_the_bonded_atoms_when_clean_eV": 1.44, "moment_of_the_cell_μB": 0.6, "largest_move_of_a_slab_atom_Å": 0.21, "wavenumbers_cm-1": "75 77 95 99 146 150 157 159 166 211 233 239 245 247 279 281 282 289 331 368 370 396 476 485 519 614 900 908 1021 1024 1068 1070 1095 1097 1114 1117 1201 1202 1368 1368 1392 1394 1409 1411 1430 1432 1435 1437 1448 1449 2755 2785 2816 2837 2872 2875 2878 2880 2989 2990 3012 3020 3405", "poses_and_their_eV_above_it_on_the_structures_mesh": [["Hf to 4 Hf and 1 N; N to 1 Hf (×3)", 0.0], ["Hf to 4 Hf and 1 N; N to 1 Hf (×2)", 0.25], ["Hf to 4 Hf and 1 N; N to 1 Hf (×2)", 0.26], ["Hf to 3 Hf and 1 N; N to 1 Hf (×2)", 0.7]], "structure_Å": "Hf1 0.00 0.00 2.14; C2 -3.07 0.49 2.97; H3 -4.00 1.07 2.76; H4 -2.98 0.42 4.07; H5 -3.17 -0.52 2.57; N6 -1.90 1.17 2.37; C7 -1.85 2.53 2.92; H8 -2.75 3.12 2.64; H9 -0.95 3.06 2.57; H10 -1.83 2.51 4.03; C11 3.14 -0.04 2.92; H12 4.14 -0.45 2.63; H13 3.12 -0.03 4.03; H14 3.07 1.00 2.56; N15 2.06 -0.86 2.37; C16 2.19 -2.21 2.95; H17 1.41 -2.87 2.56; H18 3.19 -2.64 2.72; H19 2.10 -2.18 4.06; N20 -0.90 -1.76 2.17; H21 -1.21 -2.41 2.90; Hf(s) -1.02 -2.03 0.06; Hf(s) 1.08 2.16 -0.06; Hf(s) -2.05 1.13 -0.02; Hf(s) 2.12 -0.96 -0.02; N(s) 0.02 0.05 0.05"}, "run_times": ["a search for a fragment's poses with the learned potential PET-MAD (101 atoms): 556 s on 16 vCPUs (AMD EPYC).", "relaxations with a learned potential, and not DFT (101 atoms): 38 s on one shared H100.", "rev-vdW-DF2 relaxation of a slab, 6 runs (80 to 101 atoms): 41 to 1,234 s each on 16 vCPUs (AMD EPYC, Intel Xeon).", "rev-vdW-DF2 single point on a slab, with a search for lower electronic states, 2 runs (80 atoms): 50 to 641 s each on 16 vCPUs (AMD EPYC, Intel Xeon).", "r²SCAN+rVV10 single point on a slab, with a search for lower electronic states (80 atoms): 185 s on 16 vCPUs (AMD EPYC).", "optB88-vdW single point on a slab, with a search for lower electronic states (80 atoms): 68 s on 16 vCPUs (AMD EPYC).", "RPBE single point on a slab, with a search for lower electronic states (80 atoms): 60 s on 16 vCPUs (AMD EPYC).", "rev-vdW-DF2 single point on a slab, with a search for lower electronic states (101 atoms): 422 s on 32 vCPUs (AMD EPYC).", "rev-vdW-DF2 force constants of an adsorbate by finite differences in the DFT code, 4 runs (101 atoms): 1,052 to 1,810 s each on 16 vCPUs (AMD EPYC, Intel Xeon).", "r²SCAN+rVV10 single point on a slab, with a search for lower electronic states (101 atoms): 1,709 s on 32 vCPUs (Intel Xeon).", "optB88-vdW single point on a slab, with a search for lower electronic states (101 atoms): 453 s on 32 vCPUs (AMD EPYC).", "RPBE single point on a slab, with a search for lower electronic states (101 atoms): 672 s on 32 vCPUs (Intel Xeon)."]}